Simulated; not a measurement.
{"title": "SiH₂Cl₂(g) → SiH₂Cl* + Cl*, at the two atoms of one dimer (bare Si and bare Si) on otherwise H-covered Si(001)-2×1, with one C atom in the nearest like top site that isn't bonded to the site", "sort": "dissociative adsorption", "process": "epitaxy on Si from the vapour, or its doping, pretreatment or contamination", "equation": "SiH₂Cl₂(g) → SiH₂Cl* + Cl*", "surface": "H-covered Si(001)-2×1, with one C atom in the nearest like top site that isn't bonded to the site: rows of dimers, eight to a cell. Each dangling bond bears H, except at the reacting site. The site is the two atoms of one dimer (Si and Si), which are bare. What it costs to uncover a site isn't counted. In the equation, * marks a group on the surface.", "molecules": ["dichlorosilane"], "series": [{"series": "dissociative adsorption, as a guest atom changes (reaction: SiH₂Cl₂(g) → SiH₂Cl* + Cl*; crystal: Si; face: (001)-2×1; cover of the other sites: H; at the two atoms of one dimer (bare Si and bare Si))", "what_changes": "a guest atom", "here": "with one C atom in the nearest like top site that isn't bonded to the site"}, {"series": "dissociative adsorption, as the reaction changes (crystal: Si; face: (001)-2×1; cover of the other sites: H; a guest atom: with one C atom in the nearest like top site that isn't bonded to the site; at the two atoms of one dimer (bare Si and bare Si))", "what_changes": "the reaction", "here": "SiH₂Cl₂(g) → SiH₂Cl* + Cl*"}], "method": {"slab": "The slab has 7 atomic layers, and was built at the bulk's r²SCAN+rVV10 lattice constants. Its lowest two layers are held, as is the underside's ending of H. The top's reconstruction and cover were chosen, and weren't tested against others. For this record DFT relaxed all but the 64 held atoms of the slab's 158 (Si₁₁₁CH₄₆), in a periodic cell of 15.37 by 15.37 Å at 90° (2.36 nm²) that is 27.5 Å high.", "dft": "Plane-wave PAW DFT in our DFT code, with a cutoff of 510 eV (around which the plane waves fade out), the single k-point (0.25, 0.25), Gaussian smearing of 0.02 eV and a dipole correction. Each gas is one molecule in a box, at the same cutoff. Structures were converged on r²SCAN+rVV10's own forces, to 0.03 eV/Å unless a doubt says otherwise, by our optimiser, in which a learned potential only chooses the next point. Each energy is then a single point with a search for lower electronic states, magnetic ones included. The values in HSE06-D3(BJ), rev-vdW-DF2 and RPBE are such single points on r²SCAN+rVV10's structures, and not those methods' own minima or saddles. RPBE has no dispersion term, so can put a state that dispersion binds, as it does a large adsorbed molecule, far too high.", "search": "Paths were searched with the potential PET-MAD (PET-MAD-S 1.6, learned from r²SCAN without spin), with D3(BJ) added. From 2 choices of reacting atoms it relaxed 112 poses with the bonds half made, tried to climb from 16 of them to saddles, and drove the bonds from 10 other starts, and found 7 paths, repeats included. 3 of the lowest paths were then tried in DFT. The record gives one that runs downhill from the gas if there is one, and otherwise the lowest, preferring those without side reactions. Each saddle has a negative curvature in DFT, and was followed down on both sides. A lower path, or another reaction altogether, may exist. Any barrier between the gas and the path's start wasn't searched for in DFT.", "clusters": "A value “on a cluster” is the slab's in HSE06-D3(BJ), plus the named method's less HSE06-D3(BJ)'s on H14Cl2Si10, which is cut from each structure around the reacting atoms, with H on its 12 cut bonds. A gas is its own cluster. Those runs are our DFT code's, all-electron and scalar-relativistic, with the functionals in x2c-TZVPPall with added diffuse functions, and with no counterpoise correction. CCSD(T) is on restricted Hartree–Fock orbitals, with a frozen core and frozen natural orbitals, in x2c-TZVPPall, and MP2 adds the step to x2c-QZVPPall with diffuse functions, without extrapolating. Whatever the cluster leaves out, such as most of a molecule's binding by dispersion, stays the hybrid's. As a test of the cut, the change from r²SCAN+rVV10 to HSE06-D3(BJ) in the barrier differs by 0.07 eV between cluster and slab, or 60% of that value.", "zero_point_terms": "They are harmonic, from the vibrations of 11 atoms at and around the reacting bonds, with all the others held. Each is for r²SCAN+rVV10's own states, and needn't suit a method whose value is between others.", "warnings": "The optimiser's points go through the program's interface for dynamics, which can warn of a trajectory's energy whenever the search jumps to an unrelated structure. A real change of electronic state at a given structure shows against its single point, and is then listed as a doubt."}, "known_errors": ["This sort of step missed our check against measurements. Against 3 measured activation energies of hydrides' and HCl's sticking on Si(001) and Ge(001), with zero-point terms added and the lowest of our mechanisms for each, r²SCAN+rVV10 was off by 0.33 eV on average (98% of their mean size), and too low in each. On the same structures the error was 0.26 eV (77%) in HSE06-D3(BJ), 0.21 eV (62%) in rev-vdW-DF2, 0.19 eV (57%) in RPBE. An apparent activation energy of sticking is only a rough measure of the saddle's energy from the gas.", "In 94 random steps of this kind, a second search with two to four times the tries found a path more than 0.1 eV lower, or one with no barrier, in 6, where barriers averaged 1.0 eV. Six slower ones hadn't ended, and neither search can find a mechanism that wasn't among its routes.", "On our structures, mostly of non-metals, VASP's single points repeated 133 of r²SCAN+rVV10's barriers to 0.008 eV on average (1% of their mean size), and 159 reaction energies to 0.012 eV (1%). A finer k-mesh moved such values by under 0.01 eV on average (under 1%), and by 0.17 eV at most.", "Energies are electronic ones, extrapolated to no smearing, with no zero-point, thermal or entropy terms and no spin–orbit coupling. They hold for this slab and coverage, and the slab's size wasn't varied for this case."], "reacting_bonds": {"site_and_mechanism": "SiH₂Cl goes to a surface Si atom and Cl to the other", "bonds_to_form": ["Si159–Si12", "Cl160–Si11"], "bonds_to_break": ["Si159–Cl160"]}, "outcome": "One saddle was found on the path.", "values": [{"quantity": "barrier", "definition": "The energy of the saddle less that of the adsorbed complex. The path itself starts 0.06 eV above the latter, and no barrier between those two was calculated. In RPBE, another of the path's saddles or minima gives a larger value, which is the one given.", "eV": {"r²SCAN+rVV10": 0.12, "CCSD(T) on a cluster": 0.29, "HSE06-D3(BJ)": 0.13, "rev-vdW-DF2": 0.15, "RPBE": 0.08, "ωB97M-V on a cluster": 0.17}, "agreement": "The slab's 3 methods with dispersion span 0.03 eV, or 25% of r²SCAN+rVV10's value.", "zero_point_term_to_add_eV": {"r²SCAN+rVV10": -0.01}}, {"quantity": "saddle's energy from the gas", "definition": "The energy of the saddle less that of the reactants apart. It's negative where the saddle lies below the gas's level.", "eV": {"r²SCAN+rVV10": -0.3, "CCSD(T) on a cluster": -0.21, "HSE06-D3(BJ)": -0.47, "rev-vdW-DF2": -0.29, "RPBE": 0.18, "ωB97M-V on a cluster": -0.4}, "agreement": "The slab's 3 methods with dispersion agree on the sign, and span 0.18 eV, or 60% of r²SCAN+rVV10's value. RPBE, without dispersion, has the opposite sign to r²SCAN+rVV10.", "zero_point_term_to_add_eV": {"r²SCAN+rVV10": 0.0}}, {"quantity": "reverse barrier", "definition": "The energy of the saddle less that of the path's end.", "eV": {"r²SCAN+rVV10": 2.09, "CCSD(T) on a cluster": 2.17, "HSE06-D3(BJ)": 2.09, "rev-vdW-DF2": 1.95, "RPBE": 1.89, "ωB97M-V on a cluster": 2.08}, "agreement": "The slab's 3 methods with dispersion span 0.14 eV, or 7% of r²SCAN+rVV10's value.", "zero_point_term_to_add_eV": {"r²SCAN+rVV10": -0.02}}, {"quantity": "largest rise", "definition": "Each method's own largest rise from one state to a later one, between the reactants and the products, among the states that it calculated. In r²SCAN+rVV10 it's from the adsorbed complex to the saddle.", "eV": {"r²SCAN+rVV10": 0.12, "CCSD(T) on a cluster": 0.29, "HSE06-D3(BJ)": 0.13, "rev-vdW-DF2": 0.15, "RPBE": 0.23, "ωB97M-V on a cluster": 0.17}, "agreement": "The slab's 3 methods with dispersion span 0.03 eV, or 25% of r²SCAN+rVV10's value.", "zero_point_term_to_add_eV": {"r²SCAN+rVV10": -0.01}}, {"quantity": "adsorption energy", "definition": "The energy of the adsorbed complex less that of the reactants apart. It's negative where the gas binds, before it reacts. Only places near the reacting sites were searched.", "eV": {"r²SCAN+rVV10": -0.42, "CCSD(T) on a cluster": -0.5, "HSE06-D3(BJ)": -0.6, "rev-vdW-DF2": -0.44, "RPBE": 0.23, "ωB97M-V on a cluster": -0.58}, "agreement": "The slab's 3 methods with dispersion agree on the sign, and span 0.18 eV, or 43% of r²SCAN+rVV10's value. RPBE, without dispersion, has the opposite sign to r²SCAN+rVV10.", "zero_point_term_to_add_eV": {"r²SCAN+rVV10": 0.01}}, {"quantity": "reaction energy", "definition": "The energy of the path's end less that of the reactants apart. It's negative where the step releases energy. The product is the minimum in which this path ends, and may not be the lowest.", "eV": {"r²SCAN+rVV10": -2.39, "CCSD(T) on a cluster": -2.38, "HSE06-D3(BJ)": -2.56, "rev-vdW-DF2": -2.24, "RPBE": -1.7, "ωB97M-V on a cluster": -2.48}, "agreement": "The slab's 3 methods with dispersion agree on the sign, and span 0.32 eV, or 13% of r²SCAN+rVV10's value. RPBE, without dispersion, has the same sign as r²SCAN+rVV10.", "zero_point_term_to_add_eV": {"r²SCAN+rVV10": 0.02}}], "rate_constants": {"about": "log₁₀ of rates in s⁻¹ over one saddle at one site, by harmonic transition-state theory. Each takes its method's energies, and r²SCAN+rVV10's quantum vibrations of the atoms that the zero-point terms cover, with those under 50 cm⁻¹ raised to that. The spread is that of the methods with dispersion. It isn't the whole error, since tunnelling, other paths, anharmonic motion and the other atoms' entropy are left out. None is given where a barrier is too low for the theory, or from a molecule that the method binds by under 3kT. They haven't been checked against measurements, and aren't rates of growth or etching.", "tables": [{"of": "From the gas over the saddle. It's for a free site and an ideal gas at 1 Torr, and holds while adsorbed molecules mostly desorb again. None is given where they would mostly fill the site.", "rates": [{"celsius": 400, "log10_per_second": {"r²SCAN+rVV10": 2.9, "CCSD(T) on a cluster": 2.2, "HSE06-D3(BJ)": 4.2, "rev-vdW-DF2": 2.8, "RPBE": -0.7, "ωB97M-V on a cluster": 3.6}, "spread_in_decades": 2.0}, {"celsius": 600, "log10_per_second": {"r²SCAN+rVV10": 2.6, "CCSD(T) on a cluster": 2.1, "HSE06-D3(BJ)": 3.6, "rev-vdW-DF2": 2.5, "RPBE": -0.2, "ωB97M-V on a cluster": 3.2}, "spread_in_decades": 1.5}, {"celsius": 800, "log10_per_second": {"r²SCAN+rVV10": 2.5, "CCSD(T) on a cluster": 2.0, "HSE06-D3(BJ)": 3.3, "rev-vdW-DF2": 2.4, "RPBE": 0.2, "ωB97M-V on a cluster": 2.9}, "spread_in_decades": 1.3}, {"celsius": 1000, "log10_per_second": {"r²SCAN+rVV10": 2.4, "CCSD(T) on a cluster": 2.0, "HSE06-D3(BJ)": 3.0, "rev-vdW-DF2": 2.3, "RPBE": 0.4, "ωB97M-V on a cluster": 2.8}, "spread_in_decades": 1.0}]}, {"of": "From the adsorbed complex over the saddle. The molecule can desorb instead, so this doesn't rank gases by how readily they react. In RPBE another saddle or minimum gives a larger rise, so there the step is probably slower.", "rates": [{"celsius": 400, "log10_per_second": {"r²SCAN+rVV10": 10.8, "CCSD(T) on a cluster": 9.6, "HSE06-D3(BJ)": 10.8, "rev-vdW-DF2": 10.6, "RPBE": null, "ωB97M-V on a cluster": 10.4}, "spread_in_decades": 1.2}, {"celsius": 600, "log10_per_second": {"r²SCAN+rVV10": 11.0, "CCSD(T) on a cluster": 10.1, "HSE06-D3(BJ)": 11.0, "rev-vdW-DF2": 10.8, "RPBE": null, "ωB97M-V on a cluster": 10.7}, "spread_in_decades": 0.9}, {"celsius": 800, "log10_per_second": {"r²SCAN+rVV10": 11.2, "CCSD(T) on a cluster": 10.4, "HSE06-D3(BJ)": 11.1, "rev-vdW-DF2": 11.0, "RPBE": null, "ωB97M-V on a cluster": 10.9}, "spread_in_decades": 0.8}, {"celsius": 1000, "log10_per_second": {"r²SCAN+rVV10": 11.2, "CCSD(T) on a cluster": 10.6, "HSE06-D3(BJ)": 11.2, "rev-vdW-DF2": 11.1, "RPBE": null, "ωB97M-V on a cluster": 11.0}, "spread_in_decades": 0.6}]}, {"of": "Backwards from the path's end over the saddle.", "rates": [{"celsius": 400, "log10_per_second": {"r²SCAN+rVV10": -3.2, "CCSD(T) on a cluster": -3.8, "HSE06-D3(BJ)": -3.2, "rev-vdW-DF2": -2.1, "RPBE": -1.7, "ωB97M-V on a cluster": -3.1}, "spread_in_decades": 1.7}, {"celsius": 600, "log10_per_second": {"r²SCAN+rVV10": 0.4, "CCSD(T) on a cluster": -0.1, "HSE06-D3(BJ)": 0.4, "rev-vdW-DF2": 1.2, "RPBE": 1.6, "ωB97M-V on a cluster": 0.4}, "spread_in_decades": 1.3}, {"celsius": 800, "log10_per_second": {"r²SCAN+rVV10": 2.7, "CCSD(T) on a cluster": 2.3, "HSE06-D3(BJ)": 2.7, "rev-vdW-DF2": 3.3, "RPBE": 3.6, "ωB97M-V on a cluster": 2.7}, "spread_in_decades": 1.0}, {"celsius": 1000, "log10_per_second": {"r²SCAN+rVV10": 4.2, "CCSD(T) on a cluster": 3.9, "HSE06-D3(BJ)": 4.2, "rev-vdW-DF2": 4.8, "RPBE": 5.0, "ωB97M-V on a cluster": 4.2}, "spread_in_decades": 0.9}]}]}, "notes": ["HSE06-D3(BJ)'s values, and those on a cluster that build on them, are less sure, since the program warned of the path's start and the adsorbed complex (dispersion reference change)."], "states": {"about": "All of these are r²SCAN+rVV10's, unless a key names another method. An atom's number is its place in the cell, and a bonded neighbour is any atom within about 1.3 times the sum of the covalent radii, which at a saddle can be a mere contact. Energies count from the surface before the step, with any arriving gas far away. An imaginary wavenumber is from DFT's curvature along a direction that the optimiser's model gave, so its size is a lower limit. Stiff vibrations are the harmonic ones above 1300 cm⁻¹, of the atoms around the reacting bonds alone. Bader's charges are left out where their basins were doubtful, and on a slab with covalent bonds between like atoms, where their signs can mislead. Löwdin's are on another scale, and are too positive by the electrons that their orbitals miss, as their mean shows. A slab's gap and edges are those of the whole thin slab at its k-points, surface states and underside included, so they aren't the material's own. Those points omit Γ, so they can overstate even the slab's gap, and serve only to compare states. Where a molecule has no bound empty level, its LUMO is a state of its box. The dipole is the whole cell's, and is positive where its positive end is on top.", "in_order": [{"state": "the surface before the step", "is": "a minimum", "bonded_neighbours_Å": {"Si11": "Si12 2.28, Si27 2.38, Si23 2.38", "Si12": "Si11 2.28, Si24 2.36, Si28 2.38"}, "loewdin_charges_e": {"Si11": 0.17, "Si12": -0.13, "mean of all atoms": 0.04}, "gap_eV": {"r²SCAN+rVV10": 1.09, "HSE06-D3(BJ)": 1.47}, "band_edges_from_the_vacuum_eV": {"r²SCAN+rVV10": {"highest_filled": -5.07, "lowest_empty": -3.98}, "HSE06-D3(BJ)": {"highest_filled": -5.24, "lowest_empty": -3.77}}, "dipole_e_Å": 0.2}, {"state": "the arriving gas", "is": "a molecule of SiH₂Cl₂", "lengths_Å": {"Si159–Cl160": 2.04}, "stiff_vibrations_per_cm": [2268, 2280], "bonded_neighbours_Å": {"Si159": "H162 1.47, H163 1.47, Cl160 2.04, Cl161 2.04", "Cl160": "Si159 2.04"}, "loewdin_charges_e": {"Si159": 0.97, "Cl160": -0.24, "mean of all atoms": 0.07}, "homo_lumo_gap_eV": {"r²SCAN+rVV10": 7.38, "HSE06-D3(BJ)": 8.03}}, {"state": "the adsorbed complex", "is": "a minimum off the path, the lowest that was found with the gas whole, which may lie at another site", "energy_eV": -0.42, "lengths_Å": {"Si159–Cl160": 2.04, "Cl161–Si11": 3.31, "Cl160–H151": 2.81}, "stiff_vibrations_per_cm": [2249, 2286], "bonded_neighbours_Å": {"Si11": "Si12 2.30, Si27 2.38, Si23 2.39", "H151": "C7 1.10", "Si159": "H163 1.47, H162 1.47, Cl160 2.04, Cl161 2.05", "Cl160": "Si159 2.04", "Cl161": "Si159 2.05"}, "loewdin_charges_e": {"Si11": 0.19, "H151": 0.21, "Si159": 0.93, "Cl160": -0.22, "Cl161": -0.21, "mean of all atoms": 0.04}, "gap_eV": {"r²SCAN+rVV10": 1.19, "HSE06-D3(BJ)": 1.58}, "dipole_e_Å": 0.24}, {"state": "the path's start", "is": "a minimum", "energy_eV": -0.36, "lengths_Å": {"Si159–Si12": 3.64, "Cl160–Si11": 2.77, "Si159–Cl160": 2.09}, "stiff_vibrations_per_cm": [2282, 2313], "bonded_neighbours_Å": {"Si11": "Si12 2.34, Si23 2.39, Si27 2.39", "Si12": "Si11 2.34, Si24 2.38, Si28 2.39", "Si159": "H162 1.47, H163 1.47, Cl161 2.04, Cl160 2.09", "Cl160": "Si159 2.09"}, "loewdin_charges_e": {"Si11": 0.23, "Si12": -0.22, "Si159": 0.94, "Cl160": -0.17, "mean of all atoms": 0.04}, "gap_eV": {"r²SCAN+rVV10": 1.36, "HSE06-D3(BJ)": 1.77}, "dipole_e_Å": 0.35}, {"state": "the saddle", "is": "a saddle", "energy_eV": -0.3, "lengths_Å": {"Si159–Si12": 3.03, "Cl160–Si11": 2.41, "Si159–Cl160": 2.17}, "angles_deg": {"Cl160–Si159–Si12": 83, "Si159–Cl160–Si11": 101}, "imaginary_wavenumber_per_cm": 59, "stiff_vibrations_per_cm": [2278, 2328], "bonded_neighbours_Å": {"Si11": "Si12 2.35, Si27 2.39, Si23 2.40, Cl160 2.41", "Si12": "Si11 2.35, Si24 2.37, Si28 2.38", "Si159": "H162 1.46, H163 1.47, Cl161 2.08, Cl160 2.17", "Cl160": "Si159 2.17, Si11 2.41"}, "loewdin_charges_e": {"Si11": 0.26, "Si12": -0.22, "Si159": 0.87, "Cl160": -0.09, "mean of all atoms": 0.04}, "gap_eV": {"r²SCAN+rVV10": 1.54, "HSE06-D3(BJ)": 1.97}, "dipole_e_Å": 0.18}, {"state": "the path's end", "is": "a minimum", "energy_eV": -2.39, "lengths_Å": {"Si159–Si12": 2.33, "Cl160–Si11": 2.09, "Si159–Cl160": 3.93}, "stiff_vibrations_per_cm": [2202, 2221], "bonded_neighbours_Å": {"Si11": "Cl160 2.09, Si27 2.40, Si23 2.41, Si12 2.41", "Si12": "Si159 2.33, Si24 2.35, Si28 2.36, Si11 2.41", "Si159": "H163 1.48, H162 1.48, Cl161 2.06, Si12 2.33", "Cl160": "Si11 2.09"}, "loewdin_charges_e": {"Si11": 0.35, "Si12": -0.03, "Si159": 0.64, "Cl160": -0.25, "mean of all atoms": 0.04}, "gap_eV": {"r²SCAN+rVV10": 1.88, "HSE06-D3(BJ)": 2.35}, "dipole_e_Å": -0.01}]}, "structures": {"about": "Positions in Å of the reacting groups and the atoms that hold them, with the vacuum along +z. The slab is periodic in its plane, so two bonded atoms may be printed a cell apart. The minima and saddles are r²SCAN+rVV10's.", "the path's start": "Si11 8.70 7.54 14.62; Si12 10.96 7.65 15.22; Si23 7.89 5.48 13.72; Si24 11.35 5.80 13.80; Si27 7.80 9.58 13.76; Si28 11.40 9.54 13.81; Si159 9.00 8.42 18.20; Cl160 7.42 7.64 17.07; Cl161 8.17 9.10 19.93; H162 9.92 7.31 18.50; H163 9.56 9.55 17.45", "the saddle": "Si11 8.62 7.54 14.70; Si12 10.92 7.66 15.18; Si23 7.89 5.48 13.71; Si24 11.36 5.79 13.79; Si27 7.79 9.58 13.76; Si28 11.41 9.55 13.80; Si159 9.84 7.79 18.00; Cl160 7.93 7.58 17.01; Cl161 9.07 7.92 19.93; H162 10.58 6.53 18.01; H163 10.40 9.13 17.77", "the path's end": "Si11 8.40 7.54 14.93; Si12 10.80 7.67 14.97; Si23 7.89 5.51 13.73; Si24 11.38 5.73 13.77; Si27 7.78 9.56 13.78; Si28 11.41 9.61 13.76; Si159 11.55 7.86 17.17; Cl160 7.64 7.55 16.88; Cl161 11.23 6.12 18.24; H162 13.00 8.15 17.21; H163 10.82 8.96 17.86"}, "run_times": ["relaxations with the learned potential PET-MAD and D3(BJ) (158 atoms): 54 s on 8 vCPUs (AMD EPYC).", "search for the step's paths with the learned potential PET-MAD and D3(BJ) (163 atoms): 2,920 s on 16 vCPUs (Intel Xeon).", "r²SCAN+rVV10 relaxation in our DFT code, with the learned potential PET-MAD choosing the steps, 5 runs (158 to 163 atoms): 66 to 191 s each on 16 vCPUs (AMD EPYC).", "r²SCAN+rVV10 single point in our DFT code, with a search for lower electronic states, 8 runs (158 to 163 atoms): 91 to 179 s each on 16 vCPUs (AMD EPYC).", "r²SCAN+rVV10 relaxation of a molecule in our DFT code, with the learned potential PET-MAD choosing the steps (5 atoms): 17 s on 8 vCPUs (AMD EPYC).", "r²SCAN+rVV10 single point of a molecule in our DFT code, with a search for lower electronic states (5 atoms): 21 s on 8 vCPUs (AMD EPYC).", "r²SCAN+rVV10 search for saddles and their ends in our DFT code, with the learned potential PET-MAD choosing the steps (163 atoms): 751 s on 16 vCPUs (AMD EPYC).", "rev-vdW-DF2 single point of a molecule in our DFT code, with a search for lower electronic states (5 atoms): 11 s on 8 vCPUs (AMD EPYC).", "RPBE single point of a molecule in our DFT code, with a search for lower electronic states (5 atoms): 7 s on 8 vCPUs (AMD EPYC).", "HSE06-D3(BJ) single point of a molecule in our DFT code, with a search for lower electronic states (5 atoms): 16 s on 8 vCPUs (AMD EPYC).", "rev-vdW-DF2 single point in our DFT code, with a search for lower electronic states (158 atoms): 92 s on 16 vCPUs (AMD EPYC).", "RPBE single point in our DFT code, with a search for lower electronic states (158 atoms): 91 s on 16 vCPUs (AMD EPYC).", "HSE06-D3(BJ) single point in our DFT code, with a search for lower electronic states (158 atoms): 28 s on one H200.", "rev-vdW-DF2 single points on 4 structures in our DFT code, with a search for lower electronic states (163 atoms): 364 s on 16 vCPUs (AMD EPYC).", "RPBE single points on 4 structures in our DFT code, with a search for lower electronic states (163 atoms): 348 s on 16 vCPUs (AMD EPYC).", "HSE06-D3(BJ) single points on 4 structures in our DFT code, with a search for lower electronic states (163 atoms): 117 s on one H100.", "r²SCAN+rVV10 force constants by finite differences in our DFT code, 5 runs (158 to 163 atoms): 340 to 1,590 s each on 16 vCPUs (AMD EPYC, Intel Xeon).", "r²SCAN+rVV10 force constants by finite differences in our DFT code (5 atoms): 58 s on 8 vCPUs (AMD EPYC).", "single points of a molecule or a capped cluster in HSE06-D3(BJ), ωB97M-V, r²SCAN+rVV10, in a triple-zeta basis, in our DFT code, 6 runs (5 to 26 atoms): 3 to 48 s each on 8 vCPUs (AMD EPYC).", "CCSD(T) of a molecule or a capped cluster in a triple-zeta basis, with MP2 in a quadruple-zeta one, in our DFT code, 5 runs (21 to 26 atoms): 68 to 1,031 s each on 32 vCPUs (AMD EPYC).", "CCSD(T) of a molecule or a capped cluster in a triple-zeta basis, with MP2 in a quadruple-zeta one, in our DFT code (5 atoms): 5 s on 8 vCPUs (AMD EPYC)."]}